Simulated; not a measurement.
{"formula": "Ga2TeS2", "space_group": "I4_1md", "property": "point defect", "of": {"defect": "F on Te's site"}, "method": {"name": "HSE06 supercell at one k-point, with the atoms held where r²SCAN+rVV10 left them after a search in PBEsol, and corrected for its size", "program": "VASP 6.6.1, with our DFT code for the band gap and the permittivities, and pydefect 0.10.1 for the correction", "known_error": "Twenty donors' levels were 0.13 eV from measured ones on average, but the eight deeper than 0.1 eV were 0.3 off and the worst 1.2."}, "notes": ["Charges from +1 to −1 were calculated, in a supercell of 50 atoms whose images lie 10.1 Å apart. There, at one mean-value k-point, away from Γ, VASP relaxed ten defect structures with PBEsol, and then, with r²SCAN+rVV10, the best at each charge that the defect held. A relaxation stops, often at its first step in the second functional, once it is predicted to gain under 4 meV more in the first or 8 meV in the second, and that gain is counted. One that runs out of steps may have up to 50 meV left. The size correction (after Kumagai and Oba) uses a static permittivity of 7.4 to 9.1 by axis.", "Only the nearest neighbours are listed, so longer bonds may be left out.", "The remaining notes are on the crystal's structure and ground state.", "The gap in r²SCAN+rVV10 is typically 20 to 30% too narrow, by our tests.", "With spin–orbit coupling a gap in r²SCAN+rVV10 is usually too narrow, so it needn't be nearer the real one than the gap without."], "caution": "Some of these results are doubtful; see the notes after them.", "values": {"host_band_gap_eV": 3.02, "stable_charges": [1, 0, -1], "transition_levels": [{"charges": "+1/0", "above_valence_band_eV": 1.44, "below_conduction_band_eV": 1.57}, {"charges": "0/-1", "above_valence_band_eV": 1.59, "below_conduction_band_eV": 1.43}]}, "structure": {"cell": {"a": 7.079, "c": 10.117}, "sites": [["Ga", "8b", 0, 0.2222, 0], ["Te", "4a", 0, 0, 0.5883], ["S", "8b", 0, 0.2579, 0.2248]], "relaxed_in": "r²SCAN+rVV10", "starting_structure": "a calculated one from the Materials Project"}, "ground_state": {"method": "r²SCAN+rVV10", "program": "our DFT code", "energy_above_hull_meV_per_atom": 0, "magnetic_order": "none"}, "notes_on_the_results": {"notes": ["VASP then ran HSE06 on three of the defect's structures and on the perfect cell, with the atoms held. Those are the states that were stable in r²SCAN or might become so, and the hybrid hasn't tested any other charge. The valence-band top is the perfect cell's highest level, moved by r²SCAN's step from its k-point to the true top, and the gap of 3.0 eV is HSE06's by our DFT code. These values leave out spin–orbit coupling, which narrows the ground state's gap by 0.12 eV.", "As the Fermi level rises through the gap, the defect's charge goes from +1 to 0, then −1. (+1/0) lies 1.44 eV above the valence-band top and 1.57 eV below the conduction-band bottom. (0/−1) lies 1.59 eV above the valence-band top and 1.43 eV below the conduction-band bottom.", "Counting from the valence-band top, the study from r²SCAN+rVV10's energies, in the same gap, has (+1/0) at 1.32 eV; (0/−1) at 1.55 eV.", "At a charge of +1, it has 2 Ga at 2.01 Å, where Te had 2 Ga at 2.56 Å, and lies 1.2 Å off the site. At a charge of 0, with one unpaired electron and 54% of the atoms' spin on one Ga, it has 2 Ga at 1.83 to 2.45 Å, where Te had 2 Ga at 2.56 Å, and lies 1.1 Å off the site. At a charge of −1, it has 1 Ga at 1.80 Å, where Te had 2 Ga at 2.56 Å (of which 1 Ga is now 2.98 Å away), and lies 1.2 Å off the site.", "The charge 0 is stable by only 0.08 eV, which is within this method's error, so it may not be stable at all. HSE06 often makes so wide a gap too narrow, by a few tenths of an eV or, in the widest, by over 2 eV, so levels may lie further from one edge or both than is given, and one just inside the true gap may be missed."]}, "run_times": {"this_property": ["Our DFT code, r²SCAN single point, 2 runs (10 atoms): 7 s (75 k-points) and 13 s (144 k-points) on 4 vCPUs.", "Our DFT code, r²SCAN single point with band energies, 3 runs (10 atoms, 75 k-points): from 12 s (bands at 4 k-points) to 16 s (bands at 43 k-points) on 4 vCPUs, summing to 42 s.", "Our DFT code, HSE06 single point with band energies (10 atoms, 75 k-points, bands at 2 k-points): 81 s on 16 vCPUs (AMD EPYC).", "Our DFT code, r²SCAN DFPT Γ-point phonons, permittivity and Born charges with their ground state (10 atoms, 75 k-points, further k-points of its own for the field's response): 33 s on 16 vCPUs (AMD EPYC).", "pydefect, finite-size charge corrections, 11 runs: 2 to 4 s each on 4 vCPUs, summing to 34 s.", "Its runs, timed or not, include those on the perfect crystal, and the semilocal search for the defect's structures."]}}